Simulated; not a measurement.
{"formula": "Ba4Cu6F19", "space_group": "I23", "property": "band gap", "method": {"name": "HSE06, without phonons or spin–orbit coupling", "program": "dft", "known_error": "In our tests HSE06 and r²SCAN disagreed on which magnets are half-metals, as on Co₂MnSi and Co₂FeSi, and we have no test of one spin's gap against measurement."}, "notes": ["HSE06 exaggerates a metal's splitting of the spins, and can make a half-metal of one that really has no such gap, or no moments.", "The calculation keeps the crystal's symmetry, so it could miss a gap that needs orbitals or charges to order, or atoms to pair.", "The remaining notes are on the crystal's structure and ground state.", "Without a U, r²SCAN can turn an insulating oxide or halide with moments into a metal.", "r²SCAN can give a metal moments that are too large, or that the real one lacks, and can choose the wrong order."], "structure": {"cell": {"a": 9.409}, "sites": [["Ba", "8c", 0.1654, 0.1654, 0.1654], ["Cu", "12e", 0.1614, 0.5, 0], ["F", "2a", 0, 0, 0], ["F", "12d", 0.3381, 0, 0], ["F", "24f", 0.0379, 0.3007, 0.6718]], "relaxed_in": "r²SCAN", "starting_structure": "a calculated one from the Alexandria database"}, "values": {"band_gap_eV": 0.0, "gap_of_one_spin_eV": 6.56, "sizes_of_the_largest_moments_within_atomic_spheres_μB": {"Cu": 0.7}}, "ground_state": {"method": "r²SCAN", "program": "dft", "energy_above_hull_meV_per_atom": 21, "band_gap_eV": 0.0, "magnetic_order": "ferromagnetic"}, "notes_on_the_results": {"notes": ["It is a half-metal in HSE06: the majority spin has a gap of 6.56 eV, with the Fermi level about 4.1 eV above the gap's lower edge.", "In r²SCAN it is a half-metal too.", "The remaining notes are on the crystal's structure and ground state.", "The ground state's Fermi level lies about 0.2 eV above a gap of about 0.7 eV, with 1 electron between them for every 29 atoms."]}, "run_times": {"this_property": ["HSE06 single point with band energies, 2 runs (29 atoms, 32 k-points, bands at 3 k-points, spin-polarised): 1.8 to 2.2 min each on 32 vCPUs (Intel Xeon).", "PBEsol+U single point, 2 runs (29 atoms, 2×2×2 k-mesh, spin-polarised): 14 to 15 s each on 4 vCPUs (Intel Xeon).", "PBEsol+U search for the lowest filling of the orbitals (29 atoms, 2×2×2 k-mesh, spin-polarised, light settings): 2.4 min on 4 vCPUs (Intel Xeon).", "Together these used 2.3 vCPU-hours."]}}